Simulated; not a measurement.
{"formula": "InGaAs2", "space_group": "I-42d", "property": "point defect", "of": {"defect": "O on As's site"}, "method": {"name": "r²SCAN+rVV10 supercell at one k-point, searched from several starting structures in PBEsol, corrected for its size, and set against HSE06's band edges", "program": "VASP 6.6.1, with our DFT code for the band edges and the permittivity, and pydefect 0.10.1 for the correction", "known_error": "Twenty donors' levels were 0.15 eV from measured ones on average, but the seven deeper than 0.1 eV were 0.4 off and the worst 1.4; formation energies were 0.5 eV off for Schottky and Frenkel pairs, nearly all in halides, and a like calculation of neutral oxygen vacancies was 0.8 eV off."}, "notes": ["O₂ is taken as no richer than at 1000 K and 1 bar, and all else is at 0 K.", "Only the nearest neighbours are listed, so longer bonds may be left out."], "caution": "Some of these results are doubtful; see the notes after them.", "values": {"host_band_gap_eV": 0.86, "stable_charges": [1, -1], "further_charges_may_be_stable": true, "transition_levels": [{"charges": "+1/-1", "above_valence_band_eV": 0.63, "below_conduction_band_eV": 0.23}], "formation_energy_with_fermi_level_at_valence_band_top_eV": {"+1": 1.54, "0": 2.2, "-1": 2.79, "-2": 4.6}, "formation_energy_with_fermi_level_in_mid_gap_eV": 1.97, "growth_for_these_energies": {"favours_the_defect": "most", "chemical_potentials_from_elements_at_0_K_eV": {"O": -3.47, "As": -0.72}, "in_equilibrium_with": ["the phases into which the crystal would decompose, in its place", "elemental In", "solid InAs from the Materials Project", "solid Ga₂O₃ from the Materials Project"]}, "capture_of_a_carrier": {"charge_before": -1, "captures": "hole", "zero_phonon_line_eV": 0.59, "relaxation_energy_eV": 0.27, "mean_phonon_energy_meV": 17, "huang_rhys_factor": 16.1, "classical_barrier_to_nonradiative_capture_eV": 0.1, "emission_peak_if_radiative_eV": 0.32, "emission_width_at_300_K_eV": 0.28}}, "structure": {"cell": {"a": 5.875, "c": 11.654}, "sites": [["In", "4a", 0, 0, 0], ["Ga", "4b", 0, 0, 0.5], ["As", "8d", 0.2757, 0.25, 0.125]], "relaxed_in": "r²SCAN+rVV10", "starting_structure": "a calculated one from the Alexandria database"}, "ground_state": {"method": "r²SCAN+rVV10", "program": "our DFT code", "energy_above_hull_meV_per_atom": 8, "magnetic_order": "none"}, "notes_on_the_results": {"notes": ["Charges from +1 to −3 were calculated, in a supercell of 48 atoms whose images lie 11.0 Å apart. There, at one mean-value k-point, away from Γ, VASP relaxed 16 defect structures with PBEsol, and then, with r²SCAN+rVV10, the best at each charge that the defect held. A relaxation stops, often at its first step in the second functional, once it is predicted to gain under 4 meV more in the first or 8 meV in the second, and that gain is counted. One that runs out of steps may have up to 50 meV left. The size correction (after Kumagai and Oba) uses a static permittivity of 13.8 to 13.9 by axis, from our DFT code's perturbation theory with r²SCAN. That functional gives this crystal a direct gap of only 0.53 eV, so the permittivity is a rough one, from a coarse k-mesh that avoids the points of high symmetry.", "Aligned by the mean electrostatic potential, HSE06's valence-band top lies 0.15 eV below r²SCAN+rVV10's, and its conduction-band bottom 0.21 eV above r²SCAN+rVV10's, whose gap is 0.51 eV with the supercell's settings. Unless it is said below, a deep level stays put while those edges move, so its depth changes by that edge's shift.", "The level (+1/−1) takes more than one electron at once, but there the charge 0 lies 0.04 eV higher, so near that a negative U isn't shown.", "At a charge of +1, it has 2 Ga at 2.09 Å and 2 In at 2.41 Å, where As had 2 Ga at 2.45 Å and 2 In at 2.63 Å. At a charge of −1, it has 2 Ga at 1.94 Å and 2 In at 2.48 to 2.71 Å, where As had 2 Ga at 2.45 Å and 2 In at 2.63 Å, and lies 0.6 Å off the site.", "These energies put the crystal 8 meV per atom above its competing phases of other formulas, which is within the functional's error, so it is taken as level with them, which narrows the chemical potentials' range or fixes them.", "At a charge of −1 the defect can capture a hole from the valence-band top, which frees 0.59 eV. The atoms then move, by 7.0 amu^½ Å in mass-weighted distance, and give 0.27 eV to phonons, so the emission peaks at 0.32 eV. Of that relaxation, 0.02 eV is the correction for the cell's size, mostly for the ions' polarisation beyond it. The motion and its forces are only those within the cell. By the forces that set off that motion, the phonons' mean energy is 17 meV, and so the Huang–Rhys factor is 16. That makes the band 0.16 eV wide at half its height in the cold, and 0.28 eV at 300 K. The two states' parabolas cross 0.10 eV up, which is the classical barrier to capture without light. Any error in HSE06's gap passes into these energies. This capture is at the level (0/−1), 0.59 eV above the valence-band top and 0.27 eV below the conduction-band bottom. That isn't among the levels above, since the state at a charge of 0 misses being stable by 0.04 eV where it comes nearest. In that state, with one unpaired electron and 38% of the atoms' spin on two In, one O and one Ga, it has 2 Ga at 2.05 Å and 2 In at 2.39 Å, where As had 2 Ga at 2.45 Å and 2 In at 2.63 Å. Stiff modes rule the phonons' mean energy, so the Huang–Rhys factor is a lower bound. In our tests in GaN, this method's emission peaks were 0.15 to 0.9 eV too low.", "With the Fermi level at the valence-band top, the formation energy is 6.46 eV at a charge of −3. By these runs that charge is never stable, and in a larger cell the defect may not keep it.", "The remaining notes are on the crystal's structure and ground state.", "Only estimates put some other structures of this formula higher, so one may still be lower. They rest partly on a stored DFT result in our DFT code's r²SCAN, shifted by a fit to the scale of our DFT code's r²SCAN+rVV10, and partly on a structure that a learned potential relaxed, and DFT didn't.", "At its size, the gap in r²SCAN+rVV10 is typically 20 to 40% too narrow, by our tests, and can be under half the real one."]}, "run_times": {"this_property": ["Our DFT code, r²SCAN single point, 2 runs (8 atoms): 7 s (75 k-points) and 13 s (200 k-points) on 4 vCPUs (AMD EPYC).", "Our DFT code, r²SCAN single point with band energies, 3 runs (8 atoms): from 10 s (5×5×5 k-mesh, bands at 4 k-points) to 21 s (147 k-points, bands at 70 k-points) on 4 vCPUs (AMD EPYC), summing to 42 s.", "Our DFT code, HSE06 single point (8 atoms, 75 k-points): 31 s on 16 vCPUs (AMD EPYC).", "Our DFT code, r²SCAN DFPT permittivity and Born charges with their ground state (8 atoms, 75 k-points): 9.6 min on 4 vCPUs (AMD EPYC).", "Our DFT code, r²SCAN DFPT Γ-point phonons with their ground state (8 atoms, 75 k-points): 8.4 min on 16 vCPUs (AMD EPYC).", "pydefect, finite-size charge corrections, 18 runs: 2 to 4 s each on 4 vCPUs (AMD EPYC), summing to 48 s.", "Its runs, timed or not, include those on the perfect crystal, and any on an element, but not those behind its hull of competing phases."]}}